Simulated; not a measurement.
{"material": "amorphous B₇₃H₂₇ at 2.136 g/cm³", "nominal_atomic_percent": {"B": 73.0, "H": 27.0}, "how_its_cells_were_made": "Learned potentials (NEPs) cooled 6 melts of about 122 atoms (starting temperature 2100 to 2300 K) at 4.6 to 20 K/ps, at the stated density. Of several coolings of each, the amorphous one of lowest energy was annealed by the learned potential PET-MAD. The amorphous ones were 6 from NEP89. VASP, in r²SCAN+rVV10 without spin, then relaxed each glass's atoms at 0 K. Springs hindered gas molecules from forming while it was hot. The density is an input. So fast a quench leaves far more dangling bonds than a real film has, and the composition may really crystallise or unmix.", "caution": "Some of these results are doubtful; see the notes after them.", "cell": "Number 2 of 5. One cell's values scatter about the glass's.", "atoms_in_the_cell": {"B": 89, "H": 33}, "structure": {"method": "A learned potential's quench, last relaxed in r²SCAN+rVV10 by our DFT code.", "cubic_cell_side_angstrom": 9.181, "positions_angstrom": {"B": [[6.69, 0.4, 4.36], [2.1, 0.98, 5.91], [5.13, 1.42, 1.12], [5.34, 6.48, 0.55], [4.41, 0.06, 2.2], [7.53, 4.59, 0.49], [1.18, 0.17, 7.08], [6.99, 1.31, 0.72], [8.14, 2.74, 5.27], [5.18, 2.74, 5.38], [1.22, 4.06, 0.66], [7.5, 1.87, 3.86], [1.83, 7.85, 2.01], [1.94, 5.5, 3.8], [7.17, 9.01, 8.93], [7.74, 7.86, 2.05], [2.07, 1.51, 1.46], [4.75, 1.57, 2.8], [6.69, 3.25, 6.25], [6.49, 4.69, 3.45], [5.05, 7.39, 3.55], [2.86, 6.5, 5.02], [8.87, 6.39, 2.39], [1.11, 3.87, 3.64], [1.98, 7.89, 7.49], [7.98, 5.63, 3.59], [5.81, 1.88, 4.0], [2.1, 5.01, 7.25], [5.18, 0.91, 5.33], [5.57, 7.83, 1.9], [2.11, 2.64, 4.21], [5.12, 4.78, 2.12], [5.91, 1.72, 6.67], [0.43, 1.77, 2.44], [0.41, 5.04, 4.65], [6.62, 3.35, 4.5], [5.66, 8.2, 8.7], [6.61, 8.14, 3.51], [8.15, 7.38, 3.64], [3.46, 7.77, 6.36], [2.87, 3.98, 3.59], [1.41, 6.32, 2.37], [3.28, 2.33, 2.87], [3.62, 0.17, 5.52], [6.57, 3.93, 1.76], [3.62, 7.97, 4.42], [3.58, 5.13, 6.24], [0.5, 0.18, 5.43], [2.91, 0.09, 7.11], [4.46, 6.47, 2.12], [4.98, 5.67, 3.59], [5.7, 0.71, 8.86], [2.95, 4.09, 0.64], [7.94, 1.35, 2.27], [2.88, 6.64, 1.39], [2.81, 8.92, 2.95], [3.68, 3.91, 2.13], [1.94, 7.42, 3.73], [0.63, 2.49, 0.9], [8.21, 6.32, 0.75], [4.54, 8.93, 0.6], [1.23, 3.57, 6.92], [6.84, 7.49, 0.6], [8.2, 0.97, 5.23], [1.09, 6.49, 5.15], [8.21, 0.06, 1.17], [2.04, 4.77, 2.01], [2.15, 2.63, 0.15], [0.51, 3.44, 5.31], [6.76, 0.33, 6.04], [6.51, 6.43, 4.28], [2.11, 2.62, 5.86], [6.36, 2.28, 2.21], [0.37, 3.71, 2.14], [3.49, 2.55, 1.16], [8.18, 4.73, 2.11], [0.55, 5.07, 6.36], [3.71, 5.11, 4.52], [0.34, 7.89, 4.59], [0.51, 7.8, 6.4], [1.86, 1.28, 3.18], [3.0, 8.75, 1.23], [7.61, 1.8, 6.64], [6.84, 5.96, 8.94], [2.98, 3.61, 6.9], [5.83, 4.72, 0.43], [2.05, 6.53, 6.51], [2.06, 0.09, 4.44], [3.64, 3.49, 5.27]], "H": [[8.69, 7.44, 6.91], [0.04, 0.04, 0.57], [3.77, 3.16, 7.65], [8.32, 5.07, 4.66], [1.82, 7.58, 8.61], [0.66, 4.75, 9.1], [2.2, 0.46, 0.65], [6.72, 4.21, 6.94], [4.47, 7.31, 6.69], [4.59, 5.43, 6.77], [7.34, 2.21, 0.06], [0.6, 0.7, 7.96], [5.55, 7.88, 7.6], [2.77, 6.39, 0.26], [5.3, 1.51, 7.88], [9.14, 6.66, 0.09], [3.5, 0.65, 7.96], [6.51, 6.35, 5.47], [8.26, 1.8, 7.62], [6.8, 8.44, 6.5], [2.17, 2.06, 8.33], [4.5, 6.61, 8.91], [0.84, 8.35, 1.64], [0.5, 3.11, 7.71], [9.05, 2.17, 0.09], [6.89, 6.1, 7.77], [2.12, 5.48, 8.31], [8.75, 5.37, 6.94], [7.88, 8.97, 8.0], [8.07, 3.89, 8.9], [4.53, 2.35, 0.4], [5.28, 4.07, 8.78], [3.58, 4.69, 9.06]]}}, "density": {"method": "It's an input.", "g_per_cm3": 2.14}, "pressure": {"method": "The static pressure at that density, in r²SCAN+rVV10 by our DFT code.", "known_error": "It was within 1.5 GPa of VASP's in 19 films. It depends on the quench, and isn't a prediction of a deposited film's stress.", "caution": "Some of these results are doubtful; see the notes after them.", "gpa": 12.8, "notes_on_the_results": {"caution": ["At this density the quenched network is strongly compressed, so the values below aren't those of a film that is free of stress."]}}, "thermal_conductivity": {"method": "Calculated by the harmonic theory of Allen and Feldman, in r²SCAN+rVV10 without spin, by our plane-wave PAW DFT code. That relaxed the cell's atoms again at its volume, to 0.003 eV/Å, and found its force constants by perturbation theory, at 500 eV and the k-point (¼, ¼, ¼). They were interpolated to 4×4×4 wavevectors. The long-ranged forces of the Born charges are left out in this cell, and the levels there are smeared by 0.05 eV. A mode's diffusivity sums its couplings to the others by the heat flux, and we gave that sum's delta function a Gaussian's standard deviation of 2.1 meV, which is four spacings of the lower half of the modes. The modes have Bose–Einstein statistics, and the structure is frozen at every temperature. Anharmonicity, the long free paths of sound waves, any electrons' heat and a film's interfaces are left out.", "known_error": "It failed its check, and can read far too low. For 17 films of silicon nitride, silicon and carbon at room temperature, it gave a median 0.7 of the measured value, and 0.4 to 1.0 for eight in ten. It told them apart no better than one constant does. Hydrogenated silicon came out at a third of the measured value, and a bulk diamond-like carbon at under a tenth. Three carbon films read 0.8 to 1.5 at room temperature, and 0.4 to 0.9 at 100 K.", "cautions": ["Some of these results are doubtful; see the notes after them."], "at_300_k_w_per_m_k": 1.12, "along_x_y_and_z_at_300_k_w_per_m_k": [1.35, 1.36, 0.644], "by_temperature_w_per_m_k": {"100 K": 0.386, "150 K": 0.612, "200 K": 0.81, "250 K": 0.978, "300 K": 1.12, "400 K": 1.32, "500 K": 1.44, "600 K": 1.52}, "notes_on_the_results": {"cautions": ["In this cell, halving or doubling the Gaussian changes the value at 300 K by 14%.", "In this cell, halving or doubling the Gaussian changes the value at 100 K by 38%.", "Its response to a field was very uneven, or off by over 10% by the program's estimate, so it was run again without the field."]}}, "notes_on_the_results": {"caution": ["Some or all of this glass's cells have partly unmixed, into domains about as wide as a cell. So the values can depend on the cell's size, and needn't be a uniform glass's."], "remarks": ["At this density 1 of the 6 melts ended with a large hole, or with no network that runs through the cell in all three directions, and is left out."]}, "run_times": ["r²SCAN+rVV10 relaxation, perturbation theory with a field and Allen–Feldman sums in our DFT code (122 atoms): 457 s on 16 vCPUs (AMD EPYC).", "r²SCAN+rVV10 relaxation, perturbation theory and Allen–Feldman sums in our DFT code (122 atoms): 330 s on 16 vCPUs (AMD EPYC)."]}